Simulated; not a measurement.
{"formula": "BaLa2TeO7", "space_group": "P2_1/c", "property": "relaxed structure and formation energy", "method": {"name": "r²SCAN", "program": "dft", "known_error": "On oxides and halides in our tests, it missed measured formation enthalpies by 0.07 eV per atom and volumes by 1% on average. Its competing phases and elements may have used any of our builds. Put on one zero, their energies agreed within 0.13 meV per atom in nine of ten, but about one magnetic run in fifty ended in another state."}, "notes": ["A learned potential took the relaxation's first steps, and DFT finished it. No distortion of lower symmetry was looked for, except any that an order of spins or orbitals brings, so the crystal may be unstable against one.", "The values with spin–orbit coupling rest on a further run, with no atom moved. All the others leave it out.", "The hull is built from a list of measured and predicted phases of these elements, in the same method. Most of those were relaxed by a learned potential and then loosely by DFT, which in a few left the potential's cell as it was.", "A label such as La1 counts that element's sites, in the structure's order.", "The formation energy is relative to bcc Ba, double hcp La, trigonal Te and O₂ molecules.", "Our list of phases has no other structure of this formula, so none was compared.", "The gap in r²SCAN is typically 20 to 30% too narrow, by our tests."], "values": {"formation_energy_eV_per_atom": -2.857, "energy_above_hull_meV_per_atom": 0, "cohesive_energy_eV_per_atom": 5.77, "band_gap_eV": 3.92, "gap_is_direct": false, "least_direct_gap_eV": 4.02, "density_g_per_cm3": 6.67, "volume_Å3_per_atom": 14.81, "magnetic_order": "none", "formation_energy_with_spin_orbit_eV_per_atom": -2.851, "band_gap_with_spin_orbit_eV": 3.92, "least_direct_gap_with_spin_orbit_eV": 4.02, "dimensions_of_bonding": 3, "is_polar": false, "nearest_neighbours_Å": {"Te–O": 1.91, "La–O": 2.36, "Ba–O": 2.68}, "neighbours": {"Ba": "11 O at 2.68 to 3.24 Å", "La1": "8 O at 2.37 to 2.90 Å [1 more O at 3.28 Å]", "La2": "8 O at 2.36 to 2.93 Å [1 more O at 3.23 Å]", "Te": "6 O (1 at 1.91, 4 at 1.94 and 1 at 1.95 Å) [TeO₆ octahedron, angles 87 to 94°]", "O1": "1 Te at 1.91 Å, 1 La at 2.63 Å and 3 Ba (1 at 2.68, 1 at 2.91 and 1 at 2.95 Å)", "O2": "1 Te at 1.95 Å, 2 La at 2.58 and 2.60 Å and 2 Ba at 2.85 and 2.92 Å", "O3": "1 Te at 1.94 Å, 2 La at 2.56 and 2.65 Å and 2 Ba at 2.77 and 3.17 Å", "O4 and O5": "1 Te at 1.94 Å, 2 La (1 at 2.41 to 2.45 and 1 at 2.82 to 2.93 Å) and 2 Ba (1 at 2.79 to 2.88 and 1 at 3.15 to 3.24 Å)", "O6": "1 Te at 1.94 Å and 3 La (1 at 2.45, 1 at 2.72 and 1 at 2.90 Å)", "O7": "4 La at 2.36 to 2.40 Å"}, "shortest_distances_of_other_pairs_Å": {"Ba–Te": 3.53, "Ba–Ba": 3.61, "La–La": 3.61, "Ba–La": 3.79}, "lowest_mixture_of_other_formulas": [{"formula": "La2TeO6", "space_group": "P2_12_12_1", "share_of_atoms": 0.409, "formation_energy_eV_per_atom": -2.741, "structure_is_from": "the Materials Project"}, {"formula": "Ba3TeO6", "space_group": "P-1", "share_of_atoms": 0.303, "formation_energy_eV_per_atom": -2.497, "structure_is_by_analogy": true}, {"formula": "La6TeO12", "space_group": "R-3", "share_of_atoms": 0.288, "formation_energy_eV_per_atom": -3.271, "structure_is_by_analogy": true}], "energy_above_that_mixture_meV_per_atom": -38}, "structure": {"cell": {"a": 8.933, "b": 5.83, "c": 12.974, "beta": 105.3}, "sites": [["Ba", "4e", 0.0155, 0.0175, 0.3644], ["La", "4e", 0.302, 0.5117, 0.4186], ["La", "4e", 0.4346, 0.0103, 0.631], ["Te", "4e", 0.2185, 0.0212, 0.1628], ["O", "4e", 0.0019, 0.014, 0.1556], ["O", "4e", 0.1935, 0.2428, 0.0469], ["O", "4e", 0.2043, 0.737, 0.5658], ["O", "4e", 0.2433, 0.2171, 0.758], ["O", "4e", 0.2609, 0.6791, 0.7864], ["O", "4e", 0.4403, 0.0339, 0.1782], ["O", "4e", 0.4949, 0.2364, 0.4931]], "relaxed_in": "r²SCAN", "before_relaxation": {"source": "a guess, made by putting other elements into another crystal's structure, and relaxing or resizing it with learned potentials", "space_group": "P2_1/c", "cell": {"a": 8.956, "b": 5.836, "c": 12.96, "beta": 105.23}, "sites": [["Ba", "4e", 0.0149, 0.024, 0.3642], ["La", "4e", 0.3018, 0.5146, 0.4197], ["La", "4e", 0.4345, 0.0109, 0.6303], ["Te", "4e", 0.2193, 0.0285, 0.1647], ["O", "4e", 0.0017, 0.0202, 0.1561], ["O", "4e", 0.1934, 0.2459, 0.046], ["O", "4e", 0.2076, 0.7325, 0.5693], ["O", "4e", 0.2422, 0.2036, 0.7573], ["O", "4e", 0.263, 0.6651, 0.7918], ["O", "4e", 0.4408, 0.0443, 0.1796], ["O", "4e", 0.4934, 0.2388, 0.4917]]}}, "notes_on_the_results": {"notes": ["Through its 11 O, Ba shares faces with 3 Ba, 4 La and 3 Te, an edge with 1 La, and corners with 2 Ba, 5 La and 2 Te. Through its 8 O, La1 shares faces with 3 Ba and 1 La, edges with 4 La and 1 Te, and corners with 2 Ba, 1 La and 4 Te. Through its 8 O, La2 shares faces with 1 Ba, 1 La and 1 Te, edges with 1 Ba, 4 La and 1 Te, and corners with 3 Ba, 3 La and 1 Te. Through its 6 O, Te shares faces with 3 Ba and 1 La, edges with 2 La, and corners with 2 Ba and 5 La.", "The relaxed crystal is itself among the listed phases, one built by analogy with a form of BaLa₂WO₇.", "No moments survive from a start with parallel spins.", "The band gap is indirect, from a point near k = (0.5, 0.17, 0) to Γ. The least direct gap lies at Γ. Here k is in the reciprocal axes of the conventional cell."]}, "run_times": {"relaxation_and_ground_state": ["The learned potential PET-MAD, first guess at the structure, which DFT may not use (44 atoms): 16 s on 4 vCPUs (AMD EPYC).", "r²SCAN single point, 2 runs (44 atoms): 9 s (18 k-points, spin-polarised) and 12 s (72 k-points) on 16 vCPUs (AMD EPYC).", "r²SCAN single point (44 atoms, 12 k-points): 23 s on 4 vCPUs (AMD EPYC).", "r²SCAN relaxation (44 atoms, 18 k-points, 6 steps): 20 s on 16 vCPUs (AMD EPYC).", "r²SCAN single point with band energies, 3 runs (44 atoms, 18 k-points): from 20 s (bands at 21 k-points) to 57 s (bands at 89 k-points) on 16 vCPUs (AMD EPYC), summing to 1.7 min.", "r²SCAN+SOC single point with band energies (44 atoms, 12 k-points, bands at 15 k-points): 52 s on 16 vCPUs (AMD EPYC).", "Together these used 54 vCPU-minutes."]}}